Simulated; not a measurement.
{"formula": "Cs2HgWCl6", "space_group": "R-3m", "property": "magnetic ground state among collinear orders", "method": {"name": "r²SCAN+U+rVV10 (U = 3 eV on W)", "program": "dft", "known_error": "On oxides and halides with a U in our tests, it told rightly whether a magnet has a net moment or is an antiferromagnet in 158 of 184, missed measured ordered moments by 0.3 μB on average, and gave an order to 10 of 11 that really have none. Its competing phases and elements may have used any of our builds. Put on one zero, their energies agreed within 0.13 meV per atom in nine of ten, but about one magnetic run in fifty ended in another state."}, "notes": ["The moments are spins alone, and a site's is that within a sphere whose radius is about 0.4 of its atom's shortest bond. That holds only a third to three quarters of a 4d or 5d ion's spin.", "The values with spin–orbit coupling rest on a further run, with no atom moved and the spins started along c. All the others leave it out.", "The magnetic orders were compared without spin–orbit coupling, which is strong on W, and can change which is lowest.", "The nearest spins form triangles, whose three spins can't all be opposed. So a non-collinear order, which this search leaves out, may be lower.", "With a U, an order of the d orbitals can distort a crystal far more than it really does."], "caution": "Some of these results are doubtful; see the notes after them.", "values": {"magnetic_order": "antiferromagnetic", "kind_of_order_is_decided_in_this_method": true, "net_moment_μB_per_formula_unit": 0.0, "site_moments_μB": {"W": [1.27, -1.27]}, "with_spin_orbit": {"sizes_of_spin_moments_μB": {"W": 1.22}}, "without_it_on_the_same_k_points": {"sizes_of_spin_moments_μB": {"W": 1.27}}, "list_of_orders": [{"order": "the ground state's order (spins opposed in 2/3 of the W–W pairs at 7.18 Å and 1/3 at 9.07 Å)", "energy_meV_per_magnetic_atom": -1.5}, {"order": "spins opposed in 2/3 of the W–W pairs at 7.18 Å and 2/3 at 9.07 Å", "energy_meV_per_magnetic_atom": -1.3}, {"order": "spins opposed in none of the W–W pairs at 7.18 Å and all at 9.07 Å", "energy_meV_per_magnetic_atom": -0.3}, {"order": "parallel spins", "energy_meV_per_magnetic_atom": 0}]}, "structure": {"cell": {"a": 7.181, "c": 24.201}, "sites": [["Cs", "6c", 0, 0, 0.2292], ["Hg", "3a", 0, 0, 0], ["W", "3b", 0, 0, 0.5], ["Cl", "18h", 0.1577, 0.8423, 0.5572]], "relaxed_in": "r²SCAN+U+rVV10 (U = 3 eV on W)", "starting_structure": "a calculated one from the Alexandria database"}, "ground_state": {"method": "r²SCAN+U+rVV10", "program": "dft", "energy_above_hull_meV_per_atom": 110}, "notes_on_the_results": {"notes": ["By their coarse meshes of k-points, the list's energies can be several meV off.", "The crystal's relaxation began in space group Fm-3m with 10 atoms in the primitive cell, and didn't keep that symmetry.", "Spins are opposed in 2/3 of the W–W pairs at 7.18 Å and in 1/3 at 9.07 Å. The spins form alternating (101) layers, 6.0 Å apart. In the usual cubic axes of the undistorted crystal, they are (111) layers. With its spins parallel, the net moment is 2.00 μB per formula unit, which counts the spin outside the spheres too. The spins lie 7.2 Å or more apart and hardly couple, so they would be paramagnetic at all but the lowest temperatures.", "This is the lowest state found from eight collinear starts. The list's distances and energies, per W, are from rougher runs with fewer k-points, on the structure relaxed from parallel spins. With the full k-points, and relaxed only where that promised a gain, this state lies 1.4 meV per W below parallel spins. Relaxing this order promised next to no gain, so its structure is the one to which the parallel start relaxed. The list leaves out the state without moments, which lies at +1840.", "The electrons with a U may settle in several states, and this is the lowest that a search found in this cell. The orbitals with a U have less symmetry than the starting structure, and the atoms were free to follow. A run that starts from free atoms' orbitals, with high parallel spins, ends instead in a metal. That lies 54 meV per atom above the lowest state that a search of the orbitals finds, with both on a starting guess that a learned potential had relaxed and DFT hadn't.", "The gap in r²SCAN+U+rVV10 may be too narrow, but a U on Mo or W can also open a gap in a crystal that is really a metal."]}}